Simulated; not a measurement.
{"title": "Selective deposition: Ru(EtCp)₂ [bis(ethylcyclopentadienyl)ruthenium] on a layer of the inhibitor IMe [1,3-dimethylimidazol-2-ylidene] on bare Cu(111)", "layer": {"each_molecule_binds_by": "IMe → C₅H₇N₂* + ½ H₂", "molecules_in_the_full_cell": 5, "molecules_per_nm2": 3.4, "note": "The layer is taken as given here, whether or not it would form and last at a process's temperature."}, "notation": "A star marks what is bound to the surface, and an inhibitor's group is written as its formula in square brackets.", "series": [{"series": "Selective deposition: Ru(EtCp)₂ [bis(ethylcyclopentadienyl)ruthenium] on a layer of IMe [1,3-dimethylimidazol-2-ylidene] on each surface", "what_changes": "the surface"}, {"series": "Selective deposition: each precursor on a layer of IMe [1,3-dimethylimidazol-2-ylidene] on bare Cu(111)", "what_changes": "the precursor"}, {"series": "Selective deposition: Ru(EtCp)₂ [bis(ethylcyclopentadienyl)ruthenium] on a layer of each inhibitor on bare Cu(111)", "what_changes": "the inhibitor"}], "method": {"slab": "The slab was cut from the bulk crystal, with 4 atomic layers. The lowest 2 are held at the bulk's places. Its pattern was then repeated in a wider cell. Learned potentials proposed the layer's packing. For this record DFT relaxed all but the 54 held atoms of the slab's 178 (Cu₁₀₈C₂₅H₃₅N₁₀), in a periodic cell of 13.08 by 13.08 Å at 120° (1.48 nm²) that is 30 Å high. Those atoms and that height are the full layer's.", "dft": "Plane-wave PAW DFT, with a cutoff of 510 eV (around which the plane waves fade out), a 2×2 mesh of k-points shifted from Γ by 0.5 and 0.5 of a step, Gaussian smearing of 0.2 eV and a dipole correction. Each gas is one molecule in a box, at the same cutoff. Structures were converged on r²SCAN+rVV10's own forces, to 0.05 eV/Å, or at worst 0.1, unless a doubt says otherwise, by our optimiser, in which a learned potential only chooses the next point. Each energy is then a single point with a search for lower electronic states, magnetic ones included. The values in optB88-vdW and rev-vdW-DF2 are such single points on r²SCAN+rVV10's structures, and not those methods' own minima or saddles.", "search": "The structures were proposed by the potential PET-MAD (PET-MAD-S 1.6, learned from r²SCAN without spin), with D3(BJ) added. For binding, the whole precursor was dropped on the layer from up to 26 starts, and the lowest were briefly annealed with the layer. A reaction's own start counts as bound too, unless the potential's way in to it has a hump that would hinder it. A lower start behind such a hump is noted, or listed as a reaction if it binds by over 1.8 eV. Each search's energies count from the lowest, in DFT, of a few forms of the layer alone, among them any lower one that it had itself made. These reactions were searched, unless a note says otherwise: up to three sorts with the face itself, at the roomiest places that the layer leaves, and the likeliest of a few sorts of attack on the inhibitor. For each, the precursor was lowered into the layer from up to 26 starts, held with its bonds half made, and annealed. The lowest structures were climbed to saddles, or scanned along those bonds. Where the top was low, the precursor was also drawn back out by stages, to look for a higher point on its way in. DFT then converged the best path's top and its products, but didn't follow the path between them. A saddle has a negative curvature in DFT along the reacting bonds, and may have soft unstable motions besides. Where none was reached, the top is a structure that springs held, without the springs' energy, which can lie above or below the true saddle. Where the way in has a top too, the values are for the one whose free energy at 500 K is estimated to be higher, and each rate takes whichever is higher by its own method and temperature. A second learned potential also annealed some of the best structures, and its structure is used where DFT found that clearly lower. A lower pose or path, or another reaction altogether, may exist.", "states": "All of these are r²SCAN+rVV10's, unless a key names another method. An atom's number is its place in the cell, and a bonded neighbour is any atom within about 1.3 times the sum of the covalent radii, which at a saddle can be a mere contact. Energies count from the surface before the step, with any arriving gas far away. The dipole is the whole cell's, and is positive where its positive end is on top. The room above a site is the mean distance to the inhibitors' nearest heavy atom from points 1.5, 3 and 4.5 Å above it, each counted up to 6 Å. Positions are those of the precursor and the atoms that hold it, with the vacuum along +z.", "rates": "Rates are by transition-state theory, from each named method's energies on r²SCAN+rVV10's structures, with a value for each temperature. The spread is the range of the methods' logarithms. rev-vdW-DF2 and optB88-vdW are close kin, so their agreement shows little. Gases are ideal, with their translation, rigid rotation, symmetry number and spin. Estimated vibrations come from a rule of ours, which turns a gas's rigid motions into soft vibrations and is fitted to calculated ones, so their prefactors are only typical ones. On 919 calculated states, most of them outside that fit, it misses the free energy's thermal part by 12% on average (about 13-fold in a rate at 280 °C), and by far more with bulky ligands, so it's shifted to match a like calculated state where there is one. For a bulky precursor that is bonded or reacting on an insulator's layer, that shift instead comes from fits of ours to how tightly its structure is held, made on about 4,000 calculated states. With each face left out in turn, they miss those states' thermal part by 5% on average (about threefold in a rate at 250 °C). They're less sure in the most crowded states, and at a top that is no saddle. On a conductor's layer the same fits are used, and are less sure, since they were made on insulators. They're corrected there by half of their mean miss on the clean face, for that precursor or else for others. Every site is taken to cover 0.2 nm², to match the calculated one, to ignore its neighbours and to trap each molecule that strikes it while it's empty. Desorption follows from that by detailed balance. “At once” marks a constant over kT/h, about 10¹³ s⁻¹, where this theory fails and no spread is given. A reaction's rate is how fast an unreacted site is converted for good, if that were its only reaction. A product can fall back until its by-product leaves, or until a further step uses it up, which is assumed to take a second. Only the time that a site spends unreacted is counted, so a rate can exceed that step's. An H atom that splits off an arriving molecule on a metal is assumed not to return. The rate includes the wait for a molecule, so it can't exceed the collisions, and methods that all reach that limit may still differ on the barrier. Tunnelling, other conformers and a weakly bound molecule's free gliding are left out, so the spread isn't the whole error. These are single steps on an ideal face, and not rates of growth."}, "known_errors": ["This method's transition states missed our check against measurements: r²SCAN+rVV10 put 18 of 19, mostly of small molecules on silicon and metals, lower against the gas than experiments do, and was off by 0.38 eV on average (76% of their mean size, or 3.7 decades in a rate at 250 °C), and rev-vdW-DF2 by 0.30 eV (59%). A second check judged r²SCAN+rVV10's mean errors by pass marks that we fixed beforehand. Its measurements are mostly of small molecules, and its desorptions mostly of weakly bound ones, near 200 K. The 55 free-energy barriers to desorption from metals were 22% off, mostly too high, which passes, but is no better than guessing one value for all (rev-vdW-DF2 was 30% off, mostly too low, and misses). Without Au and Ag r²SCAN+rVV10's error is 32%, which would miss. The 31 on bare oxides and graphite were 18% off, which passes (rev-vdW-DF2 was 29% off, and misses). The 20 prefactors of desorption were 1.5 decades off, mostly too high, which only just passes, but is no better than guessing one value for all. The 16 free-energy barriers to a first reaction on metals were 26% off, mostly too low, which misses (rev-vdW-DF2 was 26% off, mostly too low, and misses). The 14 free-energy barriers to a layer's decomposition on metals were 51% off, mostly too high, which misses, and is no better than guessing one value for all (rev-vdW-DF2 was 50% off, and misses). The worst was four times too high, in a perfect layer that left its fragments no free site, and 3 more layers gave no value. The 10 chances that a precursor reacts at a collision were 4.2 decades off, too high in 8, which misses, and is no better than guessing one value for all (rev-vdW-DF2 was 4.0 decades off, too high in 8, and misses). About half of those references are our estimates from the dose that saturates a face, whereas the calculation is for its best site. The 12 chances that H₂ or CH₄ reacts at a collision with a metal were 1.6 decades off, too high in 12, which passes (rev-vdW-DF2 was 1.0 decades off, too high in 10, and passes). The 43 full layers' densities were 27% off, which misses. On metals the outcome was right for 42 of 43 molecules that react on heating, and 18 of 27 that leave whole, which misses. Another 5 of its slowest cases hadn't ended. No rate was checked for a precursor of Mo, Ru or Hf, on a native oxide, or for any precursor on a layer.", "The layer is one packing in a small periodic cell, on an ideal slab, and a missing molecule repeats in every cell. A real layer has a range of gaps, and boundaries and dirt, and can spread aside to make room. A co-reactant can also change it, as by hydrolysing a silane's remaining ligands. So these numbers don't say whether a real film grows. No barrier in a layer has been checked against a measurement.", "Forty cases on layers were searched again, from another seed and with twice the effort. In r²SCAN+rVV10, 76 bound states moved by 0.06 eV on average (5% of the binding), and three were lower by 0.2 to 0.9 eV. 126 reactions' tops moved by 0.15 eV (13% of their mean distance from the gas's level): 12 were lower by 0.2 to 1.3 eV, and 14 higher by 0.2 to 1.0. So the fastest rate at 250 °C moved over a hundredfold on 17 of 75 faces. Both searches share their potentials and their rules for sites, and can miss the same path.", "Outside the rates, energies are electronic ones, extrapolated to no smearing, with no zero-point, thermal or entropy terms and no spin–orbit coupling. They hold for this slab and coverage, and the slab's size wasn't varied for this case.", "These are calculated steps on ideal slabs, and no forecast of whether or where a film grows, even where the methods agree. A rule that we built on such steps called 22 of 50 published cases of selective deposition rightly (44%), where always saying “no selectivity” gets 25."], "on_the_full_layer": {"the_layer_alone": {"room_above_the_roomiest_site_Å": 2.6, "work_function_eV": 1.78, "dipole_e_Å": 2.6}, "binding": {"value": {"quantity": "adsorption energy of the whole precursor, which is negative where it binds", "eV": {"r²SCAN+rVV10": -0.73, "optB88-vdW": -0.86, "rev-vdW-DF2": -0.61}, "agreement": "The slab's 3 methods with dispersion agree on the sign, and span 0.25 eV, or 34% of r²SCAN+rVV10's value."}, "held_by": "no bond or hydrogen bond, going by distances", "shortest_distances_Å": {"its Ru to an inhibitor's H": 3.07}, "height_of_its_Ru_above_the_undisturbed_layer's_highest_heavy_atom_Å": 2.7, "bader_charge_of_the_bound_molecule_e": -0.01}, "reactions": [{"sort": "scission of its Ru–EtCp bond", "equation": "Ru(EtCp)₂ → Ru(EtCp)* + EtCp*"}, {"sort": "scission of one of its C–H bonds", "equation": "Ru(EtCp)₂ → C₁₄H₁₇Ru* + H*, by C–H scission", "outcome": "DFT converged a saddle.", "doubts": ["Some of these results are doubtful; see the notes after them."], "values": [{"quantity": "energy of the saddle, from the layer and the gas apart", "eV": {"r²SCAN+rVV10": 1.74, "optB88-vdW": 1.86, "rev-vdW-DF2": 2.04}, "agreement": "The slab's 3 methods with dispersion agree on the sign, and span 0.30 eV, or 17% of r²SCAN+rVV10's value."}, {"quantity": "barrier, from the bound precursor to the saddle", "eV": {"r²SCAN+rVV10": 2.47, "optB88-vdW": 2.72, "rev-vdW-DF2": 2.65}, "agreement": "The slab's 3 methods with dispersion span 0.25 eV, or 10% of r²SCAN+rVV10's value."}, {"quantity": "that top less the same reaction's on the clean face, each from its own reactants apart, in its own cell and at its own best site, which needn't be the same one", "eV": {"r²SCAN+rVV10": 1.78, "optB88-vdW": 1.68, "rev-vdW-DF2": 1.7}, "agreement": "The slab's 3 methods with dispersion agree on the sign, and span 0.10 eV, or 6% of r²SCAN+rVV10's value."}, {"quantity": "reaction energy with all the products on the surface, from the layer and the gas apart", "eV": {"r²SCAN+rVV10": 1.18, "optB88-vdW": 1.46, "rev-vdW-DF2": 1.63}, "agreement": "The slab's 3 methods with dispersion agree on the sign, and span 0.45 eV, or 38% of r²SCAN+rVV10's value."}], "states": [{"state": "the reaction's top", "energy_eV": 1.74, "lengths_Å": {"C183–H190": 1.69, "H190–Cu93": 1.81, "C183–Cu94": 2.22}, "height_of_its_Ru_above_the_undisturbed_layer's_highest_heavy_atom_Å": 2.1, "bonded_neighbours_Å": {"Cu93": "H190 1.81, 9 Cu at 2.44 to 2.57", "Cu94": "H190 1.59, C183 2.22, 9 Cu at 2.46 to 2.72", "C183": "H191 1.09, H192 1.09, C182 1.53, Cu94 2.22", "H190": "Cu94 1.59, Cu93 1.81"}, "bader_charges_e": {"Cu93": 0.05, "Cu94": 0.17, "C183": -0.17, "H190": -0.12}, "work_function_eV": 1.89, "dipole_e_Å": 2.5}, {"state": "the products on the surface", "energy_eV": 1.18, "lengths_Å": {"C183–H190": 3.05, "H190–Cu93": 1.68, "C183–Cu94": 2.41}, "height_of_its_Ru_above_the_undisturbed_layer's_highest_heavy_atom_Å": 1.6, "bonded_neighbours_Å": {"Cu93": "H190 1.68, 9 Cu at 2.46 to 2.59", "Cu94": "H190 1.77, 9 Cu at 2.45 to 2.60", "C183": "H191 1.09, H192 1.10, C182 1.53, Cu82 2.07", "H190": "Cu93 1.68, Cu89 1.73, Cu94 1.77"}, "bader_charges_e": {"Cu93": 0.11, "Cu94": 0.18, "C183": -0.26, "H190": -0.33}, "work_function_eV": 1.98, "dipole_e_Å": 2.43}], "positions_Å": {"the reaction's top": "Cu93 7.27 2.52 12.07; Cu94 9.46 3.78 12.39; Ru179 10.95 4.26 18.66; C180 9.07 3.89 17.60; C181 10.13 3.38 16.79; C182 10.36 3.67 15.32; C183 9.06 3.51 14.55; C184 10.80 2.38 17.56; C185 10.15 2.25 18.83; C186 9.07 3.19 18.85; H187 8.35 4.64 17.31; H188 10.78 4.66 15.14; H189 11.13 2.97 14.96; H190 8.72 2.61 13.16; H191 8.39 4.36 14.64; H192 8.51 2.65 14.95; H193 11.66 1.83 17.22; H194 10.42 1.58 19.62; H195 8.39 3.35 19.67; C196 11.88 4.92 20.51; C197 12.92 4.66 19.56; C198 14.09 3.73 19.75; C199 13.70 2.30 20.09; C200 12.72 5.54 18.46; C201 11.57 6.35 18.73; C202 11.06 5.97 20.00; H203 11.76 4.42 21.46; H204 14.70 3.75 18.85; H205 14.72 4.14 20.55; H206 13.11 1.87 19.29; H207 13.10 2.26 21.00; H208 14.59 1.68 20.25; H209 13.35 5.59 17.58; H210 11.17 7.12 18.09; H211 10.19 6.39 20.49"}, "notes_on_the_results": {"doubts": ["Its saddle wasn't followed down to the reactants and the products.", "The search moved inhibitors by up to 2.1 Å across the face, and the energies include that. No barrier to those moves was calculated, so the layer may block more than this shows."]}}], "not_searched": ["No attack on the inhibitor was searched, since none of the usual sorts suits it and this precursor."], "rates": {"celsius": [150, 250, 350], "gas_pressure_Pa": 10, "log10_collisions_with_a_site_per_second": [4.2, 4.1, 4.1], "the_whole_molecule": {"vibrations": "estimated", "entropy_of_adsorption_J_per_mol_K_at_250_C_and_1_bar": -198, "desorption": {"log10_prefactor_per_second_at_250_C": 18.2, "arrhenius_activation_energy_eV_at_250_C": {"r²SCAN+rVV10": 0.62, "optB88-vdW": 0.75}, "log10_rate_constant_per_second": {"r²SCAN+rVV10": [10.8, 12.3, "at once"], "rev-vdW-DF2": [12.3, "at once", "at once"], "optB88-vdW": [9.3, 11.0, 12.2], "spread": [3.0, null, null]}}, "log10_share_of_sites_taken_if_it_did_not_react": {"r²SCAN+rVV10": [-6.7, -8.1, -9.1], "rev-vdW-DF2": [-8.1, -9.3, -10.1], "optB88-vdW": [-5.1, -6.9, -8.1], "spread": [3.0, 2.4, 2.0]}}, "reactions": [{"equation": "Ru(EtCp)₂ → Ru(EtCp)* + EtCp*"}, {"equation": "Ru(EtCp)₂ → C₁₄H₁₇Ru* + H*, by C–H scission", "note": "By r²SCAN+rVV10 at 150 °C its H could return within a second, so its rate holds only if that H is carried off.", "vibrations": "estimated", "over_its_transition_state_from_the_bound_molecule": {"log10_prefactor_per_second_at_250_C": 12.6, "arrhenius_activation_energy_eV_at_250_C": {"r²SCAN+rVV10": 2.3, "rev-vdW-DF2": 2.47, "optB88-vdW": 2.55}, "log10_rate_constant_per_second": {"r²SCAN+rVV10": [-14.8, -9.5, -6.0], "rev-vdW-DF2": [-16.9, -11.3, -7.4], "optB88-vdW": [-17.8, -12.0, -8.0], "spread": [3.0, 2.5, 2.0]}}, "log10_reverse_rate_constant_per_second": {"r²SCAN+rVV10": [6.5, 7.7, 8.5], "rev-vdW-DF2": [8.3, 9.1, 9.7], "optB88-vdW": [8.3, 9.2, 9.8], "spread": [1.8, 1.5, 1.3]}, "log10_chance_that_a_colliding_molecule_reacts_before_it_leaves": {"r²SCAN+rVV10": [-25.6, -21.8, -19.2], "rev-vdW-DF2": [-29.2, -24.7, -21.6], "optB88-vdW": [-27.0, -23.0, -20.2], "spread": [3.6, 2.9, 2.4]}, "log10_rate_per_site_per_second_if_it_were_the_only_reaction": {"r²SCAN+rVV10": [-21.4, -17.7, -15.1], "rev-vdW-DF2": [-25.0, -20.6, -17.5], "optB88-vdW": [-22.9, -18.9, -16.1], "spread": [3.6, 2.9, 2.4]}}]}}, "on_the_layer_with_one_molecule_missing": {"the_layer_alone": {"room_above_the_roomiest_site_Å": 2.9, "work_function_eV": 2.14, "dipole_e_Å": 2.32}, "binding": {"value": {"quantity": "adsorption energy of the whole precursor, which is negative where it binds", "eV": {"r²SCAN+rVV10": -0.88, "optB88-vdW": -1.03, "rev-vdW-DF2": -0.73}, "agreement": "The slab's 3 methods with dispersion agree on the sign, and span 0.30 eV, or 34% of r²SCAN+rVV10's value."}, "held_by": "no bond or hydrogen bond, going by distances", "shortest_distances_Å": {"its Ru to an inhibitor's H": 3.06}, "height_of_its_Ru_above_the_undisturbed_layer's_highest_heavy_atom_Å": 1.7, "bader_charge_of_the_bound_molecule_e": 0.0}, "reactions": [{"sort": "scission of its Ru–EtCp bond", "equation": "Ru(EtCp)₂ → Ru(EtCp)* + EtCp*", "outcome": "Its products didn't keep their bonds as DFT relaxed them."}, {"sort": "scission of one of its C–H bonds", "equation": "Ru(EtCp)₂ → C₁₄H₁₇Ru* + H*, by C–H scission"}], "not_searched": ["No attack on the inhibitor was searched, since none of the usual sorts suits it and this precursor."], "rates": {"celsius": [150, 250, 350], "gas_pressure_Pa": 10, "log10_collisions_with_a_site_per_second": [4.2, 4.1, 4.1], "the_whole_molecule": {"vibrations": "estimated", "entropy_of_adsorption_J_per_mol_K_at_250_C_and_1_bar": -198, "desorption": {"log10_prefactor_per_second_at_250_C": 18.2, "arrhenius_activation_energy_eV_at_250_C": {"r²SCAN+rVV10": 0.77, "rev-vdW-DF2": 0.62, "optB88-vdW": 0.91}, "log10_rate_constant_per_second": {"r²SCAN+rVV10": [9.1, 10.9, 12.0], "rev-vdW-DF2": [10.8, 12.3, "at once"], "optB88-vdW": [7.3, 9.4, 10.8], "spread": [3.5, 2.9, null]}}, "log10_share_of_sites_taken_if_it_did_not_react": {"r²SCAN+rVV10": [-4.9, -6.7, -7.9], "rev-vdW-DF2": [-6.7, -8.1, -9.1], "optB88-vdW": [-3.2, -5.3, -6.7], "spread": [3.5, 2.8, 2.4]}}, "reactions": [{"equation": "Ru(EtCp)₂ → C₁₄H₁₇Ru* + H*, by C–H scission"}]}}, "run_times": ["annealing of the layer with the learned potential PET-MAD and D3(BJ), 2 runs (164 to 178 atoms): 568 to 615 s each on 16 vCPUs (AMD EPYC, Intel Xeon).", "search for the precursor's poses on the layer with the learned potential PET-MAD and D3(BJ), 2 runs (197 to 211 atoms): 887 to 1,275 s each on 16 vCPUs (AMD EPYC, Intel Xeon).", "search for the precursor's reaction in the layer with the learned potential PET-MAD and D3(BJ), 4 runs (197 to 211 atoms): 3,091 to 4,919 s each on 16 vCPUs (AMD EPYC).", "r²SCAN+rVV10 relaxation of a molecule in the DFT code, with the learned potential PET-MAD choosing the steps (33 atoms): 253 s on 16 vCPUs (AMD EPYC).", "r²SCAN+rVV10 single point of a molecule in the DFT code, with a search for lower electronic states (33 atoms): 33 s on 16 vCPUs (AMD EPYC).", "r²SCAN+rVV10 relaxation, with the learned potential PET-MAD choosing the steps, 15 runs (164 to 211 atoms): 66 to 2,586 s each on 16 vCPUs (AMD EPYC, Intel Xeon).", "anneals by molecular dynamics, and relaxations with a learned potential, and not DFT, 6 runs (197 to 211 atoms): 179 to 274 s each on one shared H100.", "r²SCAN+rVV10 single point, with a search for lower electronic states, 6 runs (164 to 211 atoms): 1,462 to 3,264 s each on 16 vCPUs (AMD EPYC, Intel Xeon).", "r²SCAN+rVV10 held relaxation, with the learned potential PET-MAD choosing the steps (211 atoms): 358 s on 16 vCPUs (AMD EPYC).", "r²SCAN+rVV10 search for a saddle in the DFT code, with the learned potential PET-MAD choosing the steps, 4 runs (197 to 211 atoms): 651 to 2,132 s each on 16 vCPUs (AMD EPYC, Intel Xeon).", "a run of the DFT code that needed more memory, 7 runs (197 to 211 atoms): 1,094 to 6,491 s each on 16 vCPUs (AMD EPYC, Intel Xeon).", "r²SCAN+rVV10 single point, with a search for lower electronic states, 3 runs (197 to 211 atoms): 776 to 1,684 s each on 32 vCPUs (AMD EPYC, Intel Xeon).", "rev-vdW-DF2 single point, with a search for lower electronic states, 6 runs (164 to 211 atoms): 715 to 1,198 s each on 16 vCPUs (AMD EPYC, Intel Xeon).", "optB88-vdW single point, with a search for lower electronic states, 6 runs (164 to 211 atoms): 656 to 3,454 s each on 16 vCPUs (AMD EPYC, Intel Xeon).", "rev-vdW-DF2 single point of a molecule in the DFT code, with a search for lower electronic states (33 atoms): 31 s on 16 vCPUs (Intel Xeon).", "optB88-vdW single point of a molecule in the DFT code, with a search for lower electronic states (33 atoms): 23 s on 16 vCPUs (AMD EPYC).", "rev-vdW-DF2 single point, with a search for lower electronic states, 3 runs (197 to 211 atoms): 490 to 1,232 s each on 32 vCPUs (AMD EPYC, Intel Xeon).", "optB88-vdW single point, with a search for lower electronic states, 3 runs (197 to 211 atoms): 608 to 1,996 s each on 32 vCPUs (Intel Xeon)."]}